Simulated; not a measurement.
{"material": "Bi₂Se₃ on HfNBr", "family": "stacked monolayers of unlike semiconductors", "design": {"first": "HfNBr", "second": "Bi2Se3"}, "what": "The band offsets of one monolayer on another. The barrier for an electron is the second sheet's conduction edge less the first's, and for a hole the first's valence edge less the second's. Where a sheet's two faces are of different elements, the one named last faces the other sheet. A polar sheet's free structure may be given either way up. No sheet's stability was tested. Structures are Cartesian, in Å.", "method": "The programs are VASP 6.6.1 (our patched build r9) and our DFT code, both without spin polarisation. Each free sheet is relaxed in r²SCAN+rVV10 in VASP, within its structure type, after a rough relaxation in PBEsol. Its band edges against the vacuum are from HSE06 in VASP, plus a shift by spin–orbit coupling. Its r²SCAN edges, which are given for comparison, are also VASP's, without the coupling. For HfNBr, the spin–orbit shift is from r²SCAN in VASP. For Bi₂Se₃, the spin–orbit shift is the difference between HSE06's bands with and without the coupling, in our DFT code. That sheet's bands are then interpolated onto a finer k-mesh, with the help of r²SCAN's bands with the coupling, also from our DFT code. A slightly strained common cell gives the spacing, the binding and the dipole that joining makes, which is added to the offsets. The stack is relaxed in r²SCAN+rVV10 in VASP, with no dipole correction. Its binding and dipole are from single points in r²SCAN+rVV10 in our DFT code, with a dipole correction and without spin–orbit coupling. The common cell stands for a twisted or incommensurate stack, on which the spacing and binding depend. The sheets' mixing of states and screening of each other are left out, as are excitons, and an alloy is one ordered cell. The check against measurements used only VASP, with spin–orbit shifts from r²SCAN, so the steps in our DFT code are untested against measurement.", "check_against_measurements": {"summary": "No barrier for electrons was scored against a measurement in this family. Five between dichalcogenides of Mo, W or Pt were missed by 0.07 eV on average (Baranowski 2017, Li 2021, Catanzaro 2023, Zhao 2024, Zhang 2025). The one that was found for another sheet, from MoS₂ into BN, is converted from two measurements for holes that disagree (Xing 2020, Huberich 2026), and the calculation is 1.3 eV under their mean. The barrier for holes failed its check, mostly through doubtful measurements that it missed by up to 2.8 eV, as from WSe₂ into SnS₂ (Zribi 2019). It was 0.4 to 0.5 eV too small into BN from three dichalcogenides (Ulstrup 2019, Sushko 2020, Magorrian 2022), and 0.4 too large from MoSe₂ into PbI₂ (Xiao 2020). From WS₂ into GaS it is 0.97 eV, against 0.58 for stoichiometric GaS and 0.92 for a sulphur-poor film (Lu 2021). The least change below is a guess from those misses. No binding energy was checked.", "properties": {"barrier for electrons": {"bar": "unchecked", "least_change_taken_as_resolved": "0.6 eV"}}, "failed": {"barrier for holes": "an error in a change of 1.12 eV, against a bar of 0.35 and 1.07 for predicting no change, mostly through three doubtful measurements among nine"}}, "first": {"name": "HfNBr", "formula": "HfNBr", "structure_type": "like β-ZrNCl", "edges_against_the_facing_vacuum_eV": {"r2SCAN": {"valence": -6.532, "conduction": -4.19}, "HSE06": {"valence": -6.974, "conduction": -3.95}, "HSE06_with_spin_orbit_shift": {"valence": -6.949, "conduction": -3.977}}, "edges_in_this_cell's_zone": ["0.17 Å⁻¹ from Γ", "K"], "gap_eV": 2.972, "least_direct_gap_eV": 3.448, "vacuum_rise_from_far_to_facing_side_eV": 0.0, "before_relaxing": {"symbols": ["Br", "Hf", "N", "N", "Hf", "Br"], "cell": [[3.62, 0.0, 0.0], [-1.81, 3.135012, 0.0], [0.0, 0.0, 20.620879]], "positions": [[1.81, 1.045004, 7.0], [0.0, 0.0, 9.010439], [-0.0, 2.090008, 9.460439], [0.0, 0.0, 11.160439], [-0.0, 2.090008, 11.610439], [1.81, 1.045004, 13.620879]]}, "relaxed": {"symbols": ["Br", "Hf", "N", "N", "Hf", "Br"], "cell": [[3.603052, 0.0, 0.0], [-1.801526, 3.120334, 0.0], [0.0, 0.0, 20.526347]], "positions": [[1.801526, 1.040111, 7.0], [0.0, -0.0, 8.972012], [0.0, 2.080223, 9.402258], [0.0, -0.0, 11.124088], [0.0, 2.080223, 11.554334], [1.801526, 1.040111, 13.526347]]}}, "second": {"name": "Bi2Se3", "formula": "Bi2Se3", "structure_type": "five planes, like Bi₂Te₃", "edges_against_the_facing_vacuum_eV": {"r2SCAN": {"valence": -6.202, "conduction": -4.97}, "HSE06": {"valence": -6.421, "conduction": -4.964}, "HSE06_with_spin_orbit_shift": {"valence": -6.317, "conduction": -5.525}}, "edges_in_this_cell's_zone": ["0.41 Å⁻¹ from Γ", "Γ"], "gap_eV": 0.792, "least_direct_gap_eV": 1.094, "vacuum_rise_from_far_to_facing_side_eV": -0.0, "before_relaxing": {"symbols": ["Se", "Bi", "Se", "Bi", "Se"], "cell": [[4.23, 0.0, 0.0], [-2.115, 3.663287, 0.0], [0.0, 0.0, 19.64]], "positions": [[0.0, 0.0, 7.0], [0.0, 2.442192, 8.41], [2.115, 1.221096, 9.82], [0.0, 0.0, 11.23], [0.0, 2.442192, 12.64]]}, "relaxed": {"symbols": ["Se", "Bi", "Se", "Bi", "Se"], "cell": [[4.131116, 0.0, 0.0], [-2.065558, 3.577652, 0.0], [0.0, 0.0, 21.00581]], "positions": [[0.0, 0.0, 7.0], [0.0, 2.385101, 8.558279], [2.065558, 1.192551, 10.502905], [-0.0, 0.0, 12.447531], [0.0, 2.385101, 14.00581]]}}, "alignment": "type I, with both carriers lowest in Bi₂Se₃", "barriers_from_first_into_second_eV": {"electron": -1.459, "hole": -0.721}, "stack": {"principal_strains": [[-0.0035, -0.0035], [0.0036, 0.0036]], "spacing_A": 3.439, "rigid_binding_meV_per_A2": 13.08, "rise_of_second_sheet_by_the_dipole_eV": 0.088, "before_relaxing": {"symbols": ["Br", "Hf", "N", "N", "Hf", "Br", "Br", "Hf", "N", "N", "Hf", "Br", "Br", "Hf", "N", "N", "Hf", "Br", "Br", "Hf", "N", "N", "Hf", "Br", "Se", "Bi", "Se", "Bi", "Se", "Se", "Bi", "Se", "Bi", "Se", "Se", "Bi", "Se", "Bi", "Se"], "cell": [[7.180748, 0.0, 0.0], [-3.590374, 6.21871, 0.0], [0.0, 0.0, 30.844157]], "positions": [[1.795187, 1.036451, 7.0], [0.0, 0.0, 8.972012], [0.0, 2.072904, 9.402258], [0.0, 0.0, 11.124088], [0.0, 2.072904, 11.554334], [1.795187, 1.036451, 13.526347], [0.0, 4.145807, 7.0], [-1.795187, 3.109355, 8.972012], [-1.795187, 5.182259, 9.402258], [-1.795187, 3.109355, 11.124088], [-1.795187, 5.182259, 11.554334], [0.0, 4.145807, 13.526347], [5.385561, 1.036451, 7.0], [3.590374, 0.0, 8.972012], [3.590374, 2.072904, 9.402258], [3.590374, 0.0, 11.124088], [3.590374, 2.072904, 11.554334], [5.385561, 1.036451, 13.526347], [3.590375, 4.145807, 7.0], [1.795187, 3.109355, 8.972012], [1.795187, 5.182259, 9.402258], [1.795187, 3.109355, 11.124088], [1.795187, 5.182259, 11.554334], [3.590375, 4.145807, 13.526347], [3.900374, 2.242903, 23.844157], [2.703583, 0.17, 22.285878], [1.506791, 2.242903, 20.341252], [3.900374, 2.242903, 18.396626], [2.703583, 0.17, 16.838347], [0.31, 4.315807, 23.844157], [-0.886791, 2.242904, 22.285878], [-2.083583, 4.315807, 20.341252], [0.31, 4.315807, 18.396626], [-0.886791, 2.242904, 16.838347], [0.31, 0.17, 23.844157], [2.703583, 4.315807, 22.285878], [5.097165, 0.17, 20.341252], [0.31, 0.17, 18.396626], [2.703583, 4.315807, 16.838347]]}, "relaxed": {"symbols": ["Br", "Hf", "N", "N", "Hf", "Br", "Br", "Hf", "N", "N", "Hf", "Br", "Br", "Hf", "N", "N", "Hf", "Br", "Br", "Hf", "N", "N", "Hf", "Br", "Se", "Bi", "Se", "Bi", "Se", "Se", "Bi", "Se", "Bi", "Se", "Se", "Bi", "Se", "Bi", "Se"], "cell": [[7.180748, 0.0, 0.0], [-3.590374, 6.21871, 0.0], [0.0, 0.0, 30.973925]], "positions": [[1.795149, 1.03644, 7.000003], [-0.000109, 0.000133, 8.973302], [0.000149, 2.072848, 9.407509], [-0.000367, 0.000256, 11.130125], [0.000284, 2.072674, 11.564393], [1.791066, 1.040085, 13.536222], [-9.3e-05, 4.145836, 7.000031], [-1.794977, 3.109325, 8.973399], [-1.795418, 5.182172, 9.407625], [-1.794283, 3.108939, 11.130385], [-1.79569, 5.182031, 11.563788], [0.000798, 4.1465, 13.54444], [5.385487, 1.036509, 7.000024], [3.590223, -8.6e-05, 8.973476], [3.590323, 2.073003, 9.40765], [3.589968, -0.000177, 11.130672], [3.590401, 2.073084, 11.563328], [5.383393, 1.033045, 13.539928], [3.59027, 4.145828, 7.0], [1.794929, 3.109441, 8.973341], [1.795034, 5.182411, 9.407618], [1.794799, 3.109774, 11.130312], [1.795048, 5.182598, 11.564083], [3.59571, 4.144986, 13.530331], [3.900543, 2.243028, 23.973242], [2.703333, 0.17011, 22.420353], [1.507208, 2.242212, 20.475374], [3.900713, 2.242117, 18.530974], [2.707047, 0.166179, 16.976498], [0.309745, 4.31572, 23.973759], [-0.88688, 2.242687, 22.420338], [-2.084845, 4.315902, 20.475105], [0.310155, 4.31619, 18.530568], [-0.884364, 2.245799, 16.973731], [0.31109, 0.170329, 23.973925], [2.703742, 4.315648, 22.420164], [5.098853, 0.170314, 20.473687], [0.309398, 0.170401, 18.531183], [2.697784, 4.316366, 16.981343]]}}, "run_times": ["HSE06 bands of a free sheet in our DFT code, on 12×12 k-points (5 atoms): 28 s on 16 vCPUs (Intel Xeon).", "HSE06 bands of a free sheet with spin–orbit coupling in our DFT code, on 12×12 k-points (5 atoms): 960 s on 16 vCPUs (Intel Xeon).", "r²SCAN bands of a free sheet with spin–orbit coupling in our DFT code, on 24×24 k-points (5 atoms): 79 s on 16 vCPUs (Intel Xeon).", "single point in r²SCAN+rVV10, in our DFT code, 3 runs (15 to 39 atoms): 14 to 41 s each on 8 vCPUs (AMD EPYC)."]}